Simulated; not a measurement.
{"formula": "AgAuGa2S4", "space_group": "I-4", "property": "effective masses", "method": {"name": "r²SCAN without spin–orbit coupling or phonons, as the bare bands' conductivity masses, averaged over each edge's carriers at 300 K", "program": "The DFT code and BoltzTraP2 26.3.1", "known_error": "In our tests against HSE06 with spin–orbit coupling, r²SCAN's mean masses were 8% off for the electrons of 12 semiconductors and 13% off for the holes of nine, which were mostly too light."}, "notes": ["A carrier's mass is the harmonic mean over directions.", "The distance to the next band is the least at one k-point, among the states within 0.1 eV of the edge.", "Spin–orbit coupling on its heavy atoms can change the masses markedly.", "The remaining notes are on the crystal's structure and ground state.", "r²SCAN puts Cu's and Ag's filled d levels too high, so such a compound's gap is typically 0.6 to 1.1 eV too narrow, and can close."], "structure": {"cell": {"a": 5.699, "c": 10.501}, "sites": [["Ag", "2a", 0, 0, 0], ["Au", "2c", 0, 0.5, 0.25], ["Ga", "2b", 0, 0, 0.5], ["Ga", "2d", 0, 0.5, 0.75], ["S", "8g", 0.2142, 0.2479, 0.6261]], "relaxed_in": "r²SCAN", "starting_structure": "a calculated one from the Open Quantum Materials Database"}, "values": {"electron_mass_mₑ": 0.15, "electron_masses_by_direction_mₑ": {"in the ab plane": 0.16, "along c": 0.14}, "electron_density_of_states_mass_mₑ": 0.14, "effective_density_of_conduction_states_at_300_K_per_cm3": 1.4e+18, "conduction_bottom_at": "Γ", "distance_to_the_next_conduction_band_eV": 1.9, "hole_mass_mₑ": 0.87, "hole_masses_by_direction_mₑ": {"in the ab plane": 1.2, "along c": 0.56}, "hole_density_of_states_mass_mₑ": 1.0, "effective_density_of_valence_states_at_300_K_per_cm3": 2.7e+19, "valence_top_at": "Γ", "distance_to_the_next_valence_band_eV": 0.22}, "ground_state": {"method": "r²SCAN", "program": "dft", "energy_above_hull_meV_per_atom": 53, "magnetic_order": "none"}, "run_times": {"this_property": ["r²SCAN single point with band energies, 2 runs (8 atoms, 128 k-points): 16 s (bands at 48 k-points) and 20 s (bands at 146 k-points) on 4 vCPUs (AMD EPYC).", "r²SCAN single point with band energies, 4 runs (8 atoms, 128 k-points): from 13 s to 24 s (both of those: bands at 320 k-points) on 16 vCPUs (AMD EPYC), summing to 66 s.", "BoltzTraP2, band interpolation and Boltzmann transport (8 atoms, 4 bands, 678 irreducible k-points): 24 s on 4 vCPUs (Intel Xeon).", "Together these used 22 vCPU-minutes."]}}